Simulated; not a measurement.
{"formula": "ZrTi3S6", "space_group": "P-31c", "property": "magnetic ground state among collinear orders", "method": {"name": "r²SCAN", "program": "dft", "known_error": "On metals with no moment on V to Ni or in an f shell in our tests, it told rightly whether a magnet has a net moment or is an antiferromagnet in 4 of 7, gave moments to 7 of 18 that have no magnetic order, and made weak magnets' moments several times too large. Its competing phases and elements may have used any of our builds. Put on one zero, their energies agreed within 0.13 meV per atom in nine of ten, but about one magnetic run in fifty ended in another state."}, "notes": ["The moments are spins alone, and a site's is that within a sphere whose radius is about 0.4 of its atom's shortest bond.", "A label such as Ti1 counts that element's sites, in the structure's order.", "Without a U, r²SCAN can turn an insulating sulfide or selenide with moments into a metal, as r²SCAN did GaV₄S₈ in our tests, though most such metals had no gap in HSE06 either."], "caution": "Some of these results are doubtful; see the notes after them.", "values": {"magnetic_order": "antiferromagnetic", "kind_of_order_is_decided_in_this_method": true, "net_moment_μB_per_formula_unit": 0.0, "site_moments_μB": {"Ti1": [0.6, -0.6], "Ti2": [0.33, -0.33]}, "list_of_orders": [{"order": "the ground state's order (spins opposed in 1/3 of the Ti1–Ti2 pairs at 3.46 Å, 2/3 of the Ti2–Ti2 pairs at 3.46 Å, 2/3 of the Ti1–Ti1 pairs at 6.00 Å and none at 6.07 Å)", "energy_meV_per_magnetic_atom": -2.2}, {"order": "spins opposed in 1/3 of the Ti1–Ti2 pairs at 3.46 Å, 2/3 of the Ti1–Ti1 pairs at 6.00 Å and half at 6.07 Å (0.2 to 0.5 μB on only 2/3 of the Ti)", "energy_meV_per_magnetic_atom": -0.1}, {"order": "parallel spins (0.5 μB on only 1/3 of the Ti)", "energy_meV_per_magnetic_atom": 0}]}, "structure": {"cell": {"a": 6.02, "c": 12.134}, "sites": [["Zr", "2c", "1/3", "2/3", 0.25], ["Ti", "2b", 0, 0, 0], ["Ti", "4f", "1/3", "2/3", -0.0003], ["S", "12i", 0.0018, 0.3326, 0.6191]], "relaxed_in": "r²SCAN", "starting_structure": "a calculated one from the Open Quantum Materials Database"}, "ground_state": {"method": "r²SCAN", "program": "dft", "energy_above_hull_meV_per_atom": 40}, "notes_on_the_results": {"notes": ["By their coarse meshes of k-points, the list's energies can be several meV off.", "Spins are opposed in 1/3 of the Ti1–Ti2 pairs at 3.48 Å and in 2/3 of the Ti2–Ti2 pairs at 3.48 Å. The spins form (100) layers 1.7 Å apart, three up and three down. DFT often gives a metal weak moments that the real one lacks, so this one's may not be real.", "This is the lowest state found from nine collinear starts. The list's distances and energies, per Ti, are from rougher runs with fewer k-points, on the structure relaxed from parallel spins. With the two compared states relaxed and with the full k-points, this state lies 4.8 meV per Ti below parallel spins. The list leaves out further states, from +0.7 up.", "In its magnetic order, a distortion strains the crystal by up to 0.2% and shifts atoms by up to 0.07 Å, which is averaged out in the structure that is given. Before that averaging, Ti2 has 6 S at 2.44 to 2.52 Å."]}}